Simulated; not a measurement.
{"formula": "PtSnO4", "space_group": "I4_1md", "property": "effective masses", "method": {"name": "r²SCAN without spin–orbit coupling or phonons, as the bare bands' conductivity masses, averaged over each edge's carriers at 300 K", "program": "The DFT code and BoltzTraP2 26.3.1", "known_error": "We have no test on the edges of a gap that may lie between d levels, whose masses depend strongly on the functional."}, "notes": ["A carrier's mass is the harmonic mean over directions.", "The distance to the next band is the least at one k-point, among the states within 0.1 eV of the edge.", "Spin–orbit coupling on its heavy atoms can change the masses markedly.", "Coordinates of k are in the reciprocal axes of the conventional cell.", "The remaining notes are on the crystal's structure and ground state.", "In our tests on compounds of Rh, Ir, Pd, Pt or Au with oxygen or a halogen, the gap in r²SCAN was typically 30 to 50% narrower than HSE06's, which may itself be too wide."], "caution": "Some of these results are doubtful; see the notes after them.", "values": {"electron_mass_mₑ": 0.52, "electron_masses_by_direction_mₑ": {"in the ab plane": 0.45, "along c": 0.74}, "electron_density_of_states_mass_mₑ": 0.79, "effective_density_of_conduction_states_at_300_K_per_cm3": 1.8e+19, "conduction_bottom_at": "near k = (0, 0, 0.86)", "distance_to_the_next_conduction_band_eV": 0.0, "hole_mass_mₑ": 2.8, "hole_masses_by_direction_mₑ": {"in the ab plane": 2.6, "along c": 3.5}, "hole_density_of_states_mass_mₑ": 4.3, "effective_density_of_valence_states_at_300_K_per_cm3": 2.3e+20, "valence_top_at": "near k = (0, 0, 0.7)", "distance_to_the_next_valence_band_eV": 0.08}, "structure": {"cell": {"a": 6.564, "c": 6.4}, "sites": [["Pt", "4a", 0, 0, 0], ["Sn", "4a", 0, 0, 0.4945], ["O", "8b", 0, 0.3073, 0.0001], ["O", "8b", 0, 0.309, 0.4929]], "relaxed_in": "r²SCAN", "starting_structure": "a calculated one, made by putting other elements into a structure from the Materials Project or the Crystallography Open Database and relaxing it with the learned potential PET-OMat"}, "ground_state": {"method": "r²SCAN", "program": "dft", "energy_above_hull_meV_per_atom": 18, "magnetic_order": "none"}, "notes_on_the_results": {"notes": ["The gap of these bands, 1.26 eV, is well under HSE06's with spin–orbit coupling, 2.64, so their edges may be other states than the real ones, or have other shapes."]}, "run_times": {"this_property": ["r²SCAN single point with band energies, 3 runs (12 atoms, 4×4×4 k-mesh): from 8 s (bands at 2 k-points) to 30 s (bands at 59 k-points) on 4 vCPUs (AMD EPYC), summing to 49 s.", "r²SCAN single point with band energies, 4 runs (12 atoms, 4×4×4 k-mesh): from 15 s (bands at 226 k-points) to 20 s (bands at 272 k-points) on 16 vCPUs, summing to 65 s.", "BoltzTraP2, band interpolation and Boltzmann transport (12 atoms, 4 bands, 552 irreducible k-points): 22 s on 4 vCPUs (Intel Xeon).", "Together these used 22 vCPU-minutes."]}}